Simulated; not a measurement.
{"formula": "CaBi2O4", "space_group": "C2/m", "property": "orbital make-up of the electronic states", "method": {"name": "r²SCAN+rVV10, with Löwdin's projections of the states", "program": "our DFT code", "known_error": "In our tests on 61 crystals, our DFT code and VASP agreed within 0.05 eV on a centre and 1 point on a share nine times in ten, but another choice of orbitals often changes a share by 10 to 60% of itself, and typically moves a centre by 0.1 eV, or by 0.3 for an early metal's d and 0.7 for a metal's p."}, "notes": ["Our DFT code projects the states on free atoms' orbitals, made orthogonal by Löwdin's method, and our own script averages over energy, so counts and shares are approximate.", "A shell's centre is the mean energy of the middle 80% of its filled states, over all its element's atoms, and its marks are the means around their 10% and 90% points. Its count includes its share of the bonds, so a formally empty shell has one too.", "What a shell has below the lowest energy that is counted, as in the 2s bands of N, O and F, is left out, so its count can be short.", "Energies are from the valence-band top, and states are counted down to −12 eV, or −17 for Bi 6s. A shell may have gaps between its marks, so its centre is a mean and needn't be a level. Weight in a distant band can pull a mark far out, and the centre too.", "The shares of the highest filled and the lowest empty state are means over any states that are degenerate with them. Those within 0.3 eV can differ, since a flatter band nearby can outweigh that state.", "The rest of the states lies in shells that aren't named, such as most elements' outer s, or in no orbital, as between the atoms. Most metals' empty p shells aren't projected on, so their neighbours' counts and shares take in part of that weight.", "The empty d shell of Ca is projected on for the shares, and not for the counts.", "The d shell of Ca is wide enough to take in part of the neighbours' states, so its weight in the filled states can be too high.", "These states are calculated without spin–orbit coupling, which would split Bi 6p.", "The remaining notes are on the crystal's structure and ground state.", "Without spin–orbit coupling, a wide gap in r²SCAN+rVV10 of an oxide of Bi is typically within about 10% of the measured edge of absorption."], "values": {"filled_shells": {"Bi 6s": {"electrons_per_atom": 1.7, "centre_eV": -8.27, "lower_mark_eV": -9.6, "upper_mark_eV": -0.9}, "Bi 6p": {"electrons_per_atom": 1.5, "centre_eV": -3.23, "lower_mark_eV": -4.5, "upper_mark_eV": -1.0}, "O 2p": {"electrons_per_atom": 5.1, "centre_eV": -2.09, "lower_mark_eV": -4.7, "upper_mark_eV": -0.6}}, "shares_within_0.3_eV_of_the_valence_band_top_percent": {"O 2p": 73, "Bi 6s": 13, "Bi 6p": 10, "Ca 3d": 1, "the rest": 3}, "shares_within_0.3_eV_of_the_conduction_band_bottom_percent": {"Bi 6p": 46, "O 2p": 15, "Ca 3d": 13, "Bi 6s": 12, "the rest": 14}, "shares_of_the_highest_filled_state_percent": {"O 2p": 71, "Bi 6s": 15, "Bi 6p": 11, "the rest": 3}, "shares_of_the_lowest_empty_state_percent": {"Bi 6p": 45, "Ca 3d": 15, "O 2p": 14, "Bi 6s": 13, "the rest": 13}}, "structure": {"cell": {"a": 11.121, "b": 3.51, "c": 6.598, "beta": 113.29}, "sites": [["Ca", "2a", 0, 0, 0], ["Bi", "4i", 0.2093, 0, 0.726], ["O", "4i", 0.1849, 0, 0.3251], ["O", "4i", 0.3677, 0, 0.0448]], "relaxed_in": "r²SCAN+rVV10", "starting_structure": "a calculated one from the Materials Project"}, "ground_state": {"method": "r²SCAN+rVV10", "program": "our DFT code", "energy_above_hull_meV_per_atom": 24, "magnetic_order": "none"}, "notes_on_the_results": {"notes": ["The remaining notes are on the crystal's structure and ground state.", "The crystal's relaxation began in space group C2/m with 14 atoms in the primitive cell, and ended within 0.03 Å of a smaller cell in that group.", "The crystal lies 24 meV per atom above another structure of this formula, one from the Materials Project in space group C2/c."]}, "run_times": {"this_property": ["Our DFT code, r²SCAN+rVV10 single point with density of states, 2 runs (7 atoms, 256 k-points, 2,601-point k-mesh for the density of states): 15 to 17 s each on 16 vCPUs (AMD EPYC).", "Of these, the runs added for the analysis of the shells (methods run: r²SCAN+rVV10) used 4.0 vCPU-minutes.", "Of these, the runs added for the analysis of the band edges (methods run: r²SCAN+rVV10) used 4.5 vCPU-minutes.", "A calculation may also rest on runs that weren't added for it."]}}